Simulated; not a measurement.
{"formula": "CsSnCl3", "space_group": "Pm-3m", "property": "Seebeck coefficient against doping and temperature", "of": {"carriers": "holes"}, "method": {"name": "Boltzmann equation at a constant relaxation time, on r²SCAN's bands with spin–orbit coupling and without rVV10", "program": "The DFT code and BoltzTraP2 26.3.1", "known_error": "In our tests on 18 doped crystals with gaps under 1 eV in r²SCAN, it missed 76 measured coefficients by 24 μV/K in the median, and nine in ten by under 100."}, "notes": ["BoltzTraP2 interpolated the bands from 52 k-points that symmetry leaves distinct, and misses further points near the edges by about 1 meV.", "Each mass is that of one parabolic band with as many holes and the same conductivity or Seebeck coefficient. Those are of the holes alone, and count the undoped crystal's own among them.", "While one sign of carrier conducts, the coefficient depends on how the relaxation time changes with energy, and not on its length. The second set of values has scattering in proportion to the density of states, which in doped crystals missed measurements by more, nearly always falling short, and sometimes had the wrong sign.", "The highest power factor is sought among the dopings of 10¹⁷ to 10²¹ per cm³ that give the coefficient the carriers' own sign, and leave the Fermi level within 0.5 eV of the gap.", "Doping only moves the Fermi level in the static crystal's bands, which is crude at 10²¹ per cm³. Phonon drag and polarons are left out, and whether the crystal can be so doped or so heated isn't calculated.", "The remaining notes are on the crystal's structure and ground state.", "A real form can lie above another if it is made at high pressure or temperature. DFT can also misrank two forms, as r²SCAN puts rutile above anatase, and hcp Co above bcc.", "With spin–orbit coupling a gap in r²SCAN+rVV10 is usually too narrow, so it needn't be nearer the real one than the gap without."], "caution": "Some of these results are doubtful; see the notes after them.", "structure": {"cell": {"a": 5.521}, "sites": [["Cs", "1a", 0, 0, 0], ["Sn", "1b", 0.5, 0.5, 0.5], ["Cl", "3c", 0, 0.5, 0.5]], "relaxed_in": "r²SCAN+rVV10", "starting_structure": "a calculated one from the Materials Project"}, "values": {"net_doping_per_cm3": [1e+18, 1e+19, 1e+20, 1e+21], "seebeck_coefficient_microvolt_per_K": {"300 K": [180, 60, null, null], "600 K": [272, 115, null, null], "900 K": [296, 162, null, null]}, "seebeck_coefficient_with_scattering_by_density_of_states_microvolt_per_K": {"300 K": [128, 22, null, null], "600 K": [207, 55, null, null], "900 K": [246, 89, null, null]}, "conductivity_over_relaxation_time_1e18_per_ohm_m_s": {"300 K": [0.31, 2.4, null, null], "600 K": [0.27, 2.2, null, null], "900 K": [0.26, 2.0, null, null]}, "undoped_seebeck_coefficient_microvolt_per_K": {"300 K": 314, "600 K": 213, "900 K": 159}, "undoped_seebeck_coefficient_with_scattering_by_density_of_states_microvolt_per_K": {"300 K": 608, "600 K": 380, "900 K": 282}, "undoped_conductivity_over_relaxation_time_1e18_per_ohm_m_s": {"300 K": 3.5e-05, "600 K": 0.011, "900 K": 0.11}, "undoped_carriers_of_each_sign_per_cm3": {"300 K": 72000000000000.0, "600 K": 3e+16, "900 K": 3.3e+17}, "fermi_level_below_the_valence_band_top_eV": {"300 K": [0.02, 0.17, null, null], "600 K": [-0.03, 0.15, null, null], "900 K": [-0.1, 0.12, null, null]}, "conductivity_mass_in_electron_masses": {"300 K": [0.092, 0.12, null, null], "600 K": [0.11, 0.13, null, null], "900 K": [0.12, 0.14, null, null]}, "seebeck_mass_in_electron_masses": {"300 K": [0.08, 0.094, null, null], "600 K": [0.088, 0.099, null, null], "900 K": [0.097, 0.11, null, null]}, "highest_power_factor_over_relaxation_time_1e10_W_per_m_K2_s": {"300 K": 1.0, "600 K": 2.9, "900 K": 5.6}, "doping_at_that_power_factor_per_cm3": {"300 K": 2e+18, "600 K": 8e+18, "900 K": 2e+19}, "seebeck_coefficient_at_that_power_factor_microvolt_per_K": {"300 K": 134, "600 K": 127, "900 K": 118}, "gap_of_these_bands_eV": 0.5}, "ground_state": {"method": "r²SCAN+rVV10", "program": "dft", "energy_above_hull_meV_per_atom": 27, "magnetic_order": "none"}, "notes_on_the_results": {"notes": ["The undoped crystal's own electrons and holes change the coefficient by 10 μV/K or more up to 10¹⁸ per cm³ at 900 K, and the second set's often at heavier doping and lower temperature too. Those values hang on the gap, and on giving electrons and holes the same relaxation time. r²SCAN usually makes a gap too narrow. HSE06 gives these bands a gap of 0.81 eV.", "The bands have a gap of 0.50 eV, against a gap of 0.84 eV without spin–orbit coupling.", "Within 0.3 eV of their top, the valence bands have maxima at R (one valley). Valleys with a barrier of under 15 meV between them count as one.", "The undoped values hang on the gap, and the coefficient above all on the assumption that electrons and holes have the same relaxation time. At 300 and 600 K they hold only for a perfect crystal, since a real one's defects can outnumber so few carriers.", "A null Seebeck coefficient at one doping is where the Fermi level would lie over 0.5 eV beyond the gap, which wasn't calculated.", "The remaining notes are on the crystal's structure and ground state.", "The crystal lies 27 meV per atom above another structure of this formula, a measured one (COD 1527954) in space group P2_1/c.", "At its size, the gap in r²SCAN+rVV10 is typically 20 to 40% too narrow, by our tests, and can be under half the real one."]}, "run_times": {"this_property": ["r²SCAN single point, 2 runs (5 atoms): 5 s (256 k-points) and 6 s (54 k-points) on 4 vCPUs (AMD EPYC).", "r²SCAN single point with band energies, 2 runs (5 atoms, 128 k-points): 6 s (bands at 48 k-points) and 6 s (bands at 2 k-points) on 4 vCPUs (AMD EPYC).", "r²SCAN+SOC single point with band energies, 4 runs (5 atoms, 108 k-points): from 13 s (bands at 8 k-points) to 24 s (bands at 34 k-points) on 4 vCPUs (Intel Xeon), summing to 70 s.", "BoltzTraP2, band interpolation and Boltzmann transport (5 atoms, 4 bands, 52 irreducible k-points): 6 s on 4 vCPUs (AMD EPYC).", "BoltzTraP2, band interpolation and search for valleys (5 atoms, 4 bands, 52 irreducible k-points): 6 s on 4 vCPUs (AMD EPYC).", "Together these used 7.0 vCPU-minutes."]}}